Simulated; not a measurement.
{"formula": "Sr2BiInS5", "space_group": "Cmc2_1", "property": "effective masses", "method": {"name": "r²SCAN+rVV10 without spin–orbit coupling or phonons, as the bare bands' conductivity masses, averaged over each edge's carriers at 300 K", "program": "The DFT code and BoltzTraP2 26.3.1", "known_error": "Without spin–orbit coupling, masses in compounds of Tl, Pb, Bi, Po or At can be far off, and in our tests on two lead chalcogenides were about four times the measured ones or more."}, "notes": ["A carrier's mass is the harmonic mean over directions.", "The distance to the next band is the least at one k-point, among the states within 0.1 eV of the edge.", "Spin–orbit coupling on its heavy atoms can change the masses markedly.", "Coordinates of k are in the reciprocal axes of the conventional cell.", "The remaining notes are on the crystal's structure and ground state.", "Without spin–orbit coupling, the gap in r²SCAN+rVV10 of a compound of Pb, Bi or Po can be far wider than the real one, as it is in PbTe and Bi₂Te₃.", "With spin–orbit coupling a gap in r²SCAN+rVV10 is usually too narrow, so it needn't be nearer the real one than the gap without."], "caution": "Some of these results are doubtful; see the notes after them.", "values": {"electron_mass_mₑ": 0.33, "electron_masses_by_direction_mₑ": {"along a": 0.2, "along c": 0.37, "along b": 0.69}, "electron_density_of_states_mass_mₑ": 0.35, "effective_density_of_conduction_states_at_300_K_per_cm3": 5.2e+18, "conduction_bottom_at": "Γ", "distance_to_the_next_conduction_band_eV": 0.33, "hole_mass_mₑ": 0.79, "hole_masses_by_direction_mₑ": {"along a": 0.57, "along c": 0.69, "along b": 1.7}, "hole_density_of_states_mass_mₑ": 1.3, "effective_density_of_valence_states_at_300_K_per_cm3": 3.6e+19, "valence_top_at": "near k = (0.24, 1, 0)", "distance_to_the_next_valence_band_eV": 0.31}, "structure": {"cell": {"a": 4.062, "b": 17.783, "c": 12.427}, "sites": [["Sr", "4a", 0, 0.1101, 0], ["Sr", "4a", 0, 0.1294, 0.3716], ["Bi", "4a", 0, 0.2173, 0.6602], ["In", "4a", 0, 0.4478, 0.2382], ["S", "4a", 0, 0.0447, 0.6245], ["S", "4a", 0, 0.2818, 0.0093], ["S", "4a", 0, 0.316, 0.3207], ["S", "4a", 0, 0.3633, 0.6823], ["S", "4a", 0, 0.4932, 0.9127]], "relaxed_in": "r²SCAN+rVV10", "starting_structure": "a calculated one from the Alexandria database"}, "ground_state": {"method": "r²SCAN+rVV10", "program": "dft", "energy_above_hull_meV_per_atom": 0, "magnetic_order": "none"}, "notes_on_the_results": {"notes": ["With spin–orbit coupling the conduction bottom is at a point near k = (0, 0.78, 0.23), so the electrons' masses may differ from these."]}, "run_times": {"this_property": ["r²SCAN+rVV10 single point with band energies, 6 runs (18 atoms, 24 k-points): from 13 s (bands at 28 k-points) to 2.3 min (bands at 320 k-points) on 16 vCPUs, summing to 7.0 min.", "r²SCAN+rVV10 single point with band energies (18 atoms, 24 k-points, bands at 1 k-point): 19 s on 4 vCPUs (AMD EPYC).", "BoltzTraP2, band interpolation and Boltzmann transport (18 atoms, 5 bands, 511 irreducible k-points): 12 s on 4 vCPUs (AMD EPYC).", "Together these used 1.9 vCPU-hours."]}}